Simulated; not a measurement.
{"formula": "Mg2ZnN2", "space_group": "I4/mmm", "property": "point defect", "of": {"defect": "Zn vacancy"}, "method": {"name": "r²SCAN supercell at one k-point, searched from several starting structures in PBEsol, corrected for its size, and set against HSE06's band edges", "program": "VASP 6.6.1, with our DFT code for the band edges and the permittivity, and pydefect 0.10.1 for the correction"}, "notes": ["Charges from +4 to −2 were calculated, in a supercell of 65 atoms whose images lie 10.0 Å apart. There, at one mean-value k-point, away from Γ, VASP relaxed 30 defect structures with PBEsol, and then, with r²SCAN, the best at each charge that the defect held. A relaxation stops, often at its first step in the second functional, once it is predicted to gain under 4 meV more in the first or 8 meV in the second, and that gain is counted. One that runs out of steps may have up to 50 meV left. The size correction (after Kumagai and Oba) uses a static permittivity of 11.7 to 12.7 by axis."], "caution": "Some of these results are doubtful; see the notes after them.", "structure": {"cell": {"a": 3.128, "c": 12.132}, "sites": [["Mg", "4e", 0, 0, 0.3277], ["Zn", "2a", 0, 0, 0], ["N", "4e", 0, 0, 0.1504]], "relaxed_in": "r²SCAN", "starting_structure": "a calculated one, made by putting other elements into a structure from the Materials Project or the Crystallography Open Database and relaxing it with the learned potential PET-OMat"}, "values": {"host_band_gap_eV": 1.33, "stable_charges": [4, 3, 2, 1, -1], "further_charges_may_be_stable": true, "transition_levels": [{"charges": "+4/+3", "above_valence_band_eV": 0.1, "below_conduction_band_eV": 1.23}, {"charges": "+3/+2", "above_valence_band_eV": 0.5, "below_conduction_band_eV": 0.83}, {"charges": "+2/+1", "above_valence_band_eV": 1.18, "below_conduction_band_eV": 0.15, "kind": "shallow donor"}, {"charges": "+1/-1", "above_valence_band_eV": 1.25, "below_conduction_band_eV": 0.08}], "formation_energy_with_fermi_level_at_valence_band_top_eV": {"+4": -0.26, "+3": -0.16, "+2": 0.34, "+1": 1.52, "0": 2.79, "-1": 4.02, "-2": 5.42}, "formation_energy_with_fermi_level_in_mid_gap_eV": 1.67, "growth_for_these_energies": {"chemical_potentials_from_elements_at_0_K_eV": {"Zn": 0.0}, "in_equilibrium_with": ["the phases into which the crystal would decompose, in its place", "elemental Zn", "solid Mg₃N₂ from the Materials Project", "solid Mg₅Zn₄N₆ from our own calculations"]}, "unpaired_electrons": {"+4": 0, "+3": 1, "+2": 0, "-1": 1}, "capture_of_a_carrier": {"charge_before": 3, "captures": "electron", "zero_phonon_line_eV": 0.83, "relaxation_energy_eV": 0.27, "mean_phonon_energy_meV": null, "huang_rhys_factor": null, "classical_barrier_to_nonradiative_capture_eV": null, "emission_peak_if_radiative_eV": 0.56, "emission_width_at_300_K_eV": 0.28}}, "ground_state": {"method": "r²SCAN", "program": "our DFT code", "energy_above_hull_meV_per_atom": 62, "magnetic_order": "none"}, "notes_on_the_results": {"notes": ["Aligned by the mean electrostatic potential, HSE06's valence-band top lies 0.57 eV below r²SCAN's, and its conduction-band bottom 0.01 eV above r²SCAN's, whose gap is 0.75 eV with the supercell's settings. Unless it is said below, a deep level stays put while those edges move, so its depth changes by that edge's shift.", "The level (+2/+1) is shallow: no deeper state of its electron was found by a search that began in PBEsol, and a hydrogen-like model with a calculated band mass of 0.42 free-electron masses binds it by roughly 0.15 eV. The level (+1/−1) takes more than one electron at once, but there the charge 0 lies 0.02 eV higher, so near that a negative U isn't shown.", "At a charge of −1, with one unpaired electron and 77% of the atoms' spin on two N, its 2 nearest N (at first 1.82 Å away) move about 0.1 Å outwards. At a charge of +2, one N atom nearby moves 1.5 Å, into the empty site, and then has 1 N at 1.19 Å, while one other N atom moves 1.4 Å towards the site. At a charge of +3, with one unpaired electron and 77% of the atoms' spin on two N, one N atom nearby moves 1.5 Å, into the empty site, and then has 1 N at 1.17 Å, while one other N atom moves 1.4 Å towards the site. At a charge of +4, one N atom nearby moves 1.3 Å towards the site, and then has 1 N at 1.14 Å, while one other N atom moves 1.3 Å towards the site.", "At a charge of 0 it or the atoms near it can rearrange, but the best such structure that was found misses being stable by 0.02 eV where it comes nearest: one N atom nearby moves 2.4 Å, into the empty site, and then has 1 N at 1.38 Å.", "By these energies the crystal can't form from N₂ at 1000 K and 1 bar (−1.03 eV for N), so, of the growths that its competing phases allow, the one that needs the least of that gas is taken, whether or not it is the best. These energies put the crystal 45 meV per atom above its competing phases of other formulas, so it is taken as level with them, which narrows the chemical potentials' range or fixes them.", "At a charge of +3 the defect can capture an electron from the conduction-band bottom, which frees 0.83 eV. The atoms then move, by 0.9 amu^½ Å in mass-weighted distance, and give 0.27 eV to phonons, so the emission peaks at 0.56 eV. Of that relaxation, 0.19 eV is the correction for the cell's size, mostly for the ions' polarisation beyond it. The motion and its forces are only those within the cell. They relax too little within the cell for the phonons' energy to be told from noise, but by a classical estimate the band is 0.28 eV wide at half its height at 300 K. As it came, that energy is 70 meV, for a Huang–Rhys factor of 3.9, which is only for information. The two states' parabolas cross 0.29 eV up, which is the classical barrier to capture without light. Any error in HSE06's gap passes into these energies. With so little relaxation the barrier can't be told from noise either. In our tests in GaN, this method's emission peaks were 0.15 to 0.9 eV too low.", "At a charge of 0 or above, the vacancy's holes can bond the anions around it in many ways. So further starting structures brought those anions together, or moved one towards the empty site. The most promising new structures, if any, were also relaxed in r²SCAN, and count where it finds them clearly lower. A still lower one isn't ruled out. That near the valence-band top, and at so high a charge, (+4/+3) may not lie in the gap at all, given the error of the correction for the cell's size.", "The closed shell at a charge of −2 didn't come out stable, but may be, since in r²SCAN the size correction and the valence-band top's move to HSE06's come to over two thirds of its level's height.", "With the Fermi level less than 0.06 eV above the valence-band top its energy is below zero, so it would form until it had pushed the Fermi level back.", "The size correction reaches 2.1 eV, so the energy at a charge of +4 is less sure. The level (+4/+3) lies inside r²SCAN's own valence band, and would leave the gap if it moved with that edge to HSE06's. The level (+3/+2) lies inside r²SCAN's own valence band, and would leave the gap if it moved with that edge to HSE06's. The level (+1/−1) lies so near the conduction-band bottom that the charge −1 may not be stable. Only the nearest neighbours are listed, so longer bonds may be left out.", "The remaining notes are on the crystal's structure and ground state.", "The crystal lies 62 meV per atom above another structure of this formula, one from our own calculations in space group I4/mmm too but with its atoms arranged differently.", "At its size, the gap in r²SCAN is typically 20 to 40% too narrow, by our tests, and can be under half the real one."], "on_the_method": {"known_error": "This sort of defect wasn't checked systematically, but donors' levels deeper than 0.1 eV were 0.4 eV from measured ones on average, and anion vacancies' 0.6 eV; formation energies were 0.5 eV off for Schottky and Frenkel pairs, nearly all in halides, and a like calculation of neutral oxygen vacancies was 0.8 eV off."}}, "run_times": {"this_property": ["Our DFT code, r²SCAN single point (5 atoms, 144 k-points): 3 s on 4 vCPUs (Intel Xeon Platinum 8488C).", "Our DFT code, HSE06 single point with band energies (5 atoms, 243 k-points, bands at 2 k-points): 17 s on 16 vCPUs (Intel Xeon).", "Our DFT code, r²SCAN single point with band energies (5 atoms, 486 k-points, bands at 4 k-points): 3 s on 4 vCPUs (Intel Xeon 6975P-C).", "Our DFT code, r²SCAN DFPT Γ-point phonons, permittivity and Born charges with their ground state (5 atoms, 400 k-points, further k-points of its own for the field's response): 14 s on 16 vCPUs (AMD EPYC).", "pydefect, finite-size charge corrections, 32 runs: 1 to 5 s each on 4 vCPUs, summing to 86 s.", "Its runs, timed or not, include those on the perfect crystal, and any on an element, but not those behind its hull of competing phases."]}}